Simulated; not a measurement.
{"formula": "Pd4Cu3Zn2", "space_group": "P-3m1", "property": "electric field gradients and quadrupole couplings", "method": {"name": "r²SCAN", "program": "our DFT code", "known_error": "In our tests on 74 crystals, 83 quadrupole couplings of various elements lay typically 10% from the measured ones, and within 25% four times in five, though small ones can be far off."}, "notes": ["The gradients are for atoms at rest. Vzz is the tensor's principal value of largest size. A coupling is the size of eQVzz/h, for the isotope's tabulated quadrupole moment Q (Stone, IAEA, INDC(NDS)-0833, 2021). A site's number counts its element's sites in the structure's order."], "caution": "Some of these results are doubtful; see the notes after them.", "structure": {"cell": {"a": 4.203, "c": 7.868}, "sites": [["Pd", "2c", 0, 0, 0.3277], ["Pd", "2d", "1/3", "2/3", 0.1126], ["Cu", "1a", 0, 0, 0], ["Cu", "2d", "1/3", "2/3", 0.4616], ["Zn", "2d", "1/3", "2/3", 0.7799]], "relaxed_in": "r²SCAN", "starting_structure": "a calculated one from the Alexandria database"}, "values": {"sites": {"Pd1": {"Vzz_1e21_V_per_m2": -4.16, "asymmetry": 0.0, "isotope": "105Pd", "quadrupole_coupling_size_MHz": 66.3, "highest_NQR_line_MHz": 19.9}, "Pd2": {"Vzz_1e21_V_per_m2": null}, "Cu1": {"Vzz_1e21_V_per_m2": -0.23, "asymmetry": 0.11, "Vzz_axis": "along c (towards a neighbouring Pd)", "isotope": "63Cu", "quadrupole_coupling_size_MHz": 1.24, "highest_NQR_line_MHz": 0.623}, "Cu2": {"Vzz_1e21_V_per_m2": 1.38, "asymmetry": 0.01, "Vzz_axis": "along c (along its bonds to Pd and Zn)", "isotope": "63Cu", "quadrupole_coupling_size_MHz": 7.34, "highest_NQR_line_MHz": 3.67}, "Zn": {"Vzz_1e21_V_per_m2": 1.1, "asymmetry": 0.01, "isotope": "67Zn", "quadrupole_coupling_size_MHz": 3.23, "highest_NQR_line_MHz": 0.97}}}, "ground_state": {"method": "r²SCAN", "program": "our DFT code", "energy_above_hull_meV_per_atom": 52, "magnetic_order": "none"}, "notes_on_the_results": {"notes": ["In 10²¹ V/m², Vzz comes out as +0.06 (asymmetry 0.42) at Pd2. That isn't given as a value, since it changes much with the k-points.", "At Cu1, a coarser mesh of k-points changes the gradient by 13%.", "By Löwdin's projections, Cu1's d orbitals hold 9.79 electrons, and dxy + dx²−y² − (dxz + dyz)/2 − dz² is +0.01, with z along the axis of Vzz; Cu2's d orbitals hold 9.81 electrons, and dxy + dx²−y² − (dxz + dyz)/2 − dz² is 0.00, with z along the axis of Vzz. These counts move charge from anions to cations, so they compare only between sites with like neighbours, and to about 0.03 electron. A positive imbalance makes Vzz more positive, but uneven p orbitals, which aren't counted, often outweigh it.", "The gradient at Pd1 is what is left of large parts that cancel. In our repeats of gradients over 0.3 × 10²¹ V/m² that passed our other checks, our DFT code's and VASP's sizes differed by over a quarter at 3 of 36 sites of Pd and 12 of 55 of Pt.", "At Pd1 and Zn, a coarser mesh of k-points may change the gradient by up to a quarter, or by 0.04 × 10²¹ V/m² where it is small.", "The remaining notes are on the crystal's structure and ground state.", "The crystal's relaxation began in space group C2/m with 9 atoms in the primitive cell, and ended within 0.03 Å of the higher symmetry of space group P-3m1."]}, "run_times": {"this_property": ["Our DFT code, r²SCAN single point with electric field gradients, 2 runs (9 atoms): 56 s (1,575 k-points) and 65 s (3,456 k-points) on 16 vCPUs.", "Our DFT code, r²SCAN single point (9 atoms, 768 k-points): 29 s on 16 vCPUs (Intel Xeon).", "Together these used 40 vCPU-minutes."]}}